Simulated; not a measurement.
{"formula": "SiC", "space_group": "P3m1", "property": "band gap", "method": {"name": "HSE06, without phonons or spin–orbit coupling, but for the values that name the coupling", "program": "our DFT code", "known_error": "In our tests on 150 semiconductors to which it gave 1 to 4 eV, HSE06 missed the measured gap by 0.3 eV on average, and was up to about 1 eV too narrow in ionic ones."}, "caution": "The crystal's structure or ground state is in some doubt; see the notes after the results.", "structure": {"cell": {"a": 3.078, "c": 45.335}, "sites": [["Si", "1a", 0, 0, 0], ["Si", "1a", 0, 0, 0.1111], ["Si", "1a", 0, 0, 0.2223], ["Si", "1a", 0, 0, 0.3334], ["Si", "1a", 0, 0, 0.4445], ["Si", "1a", 0, 0, 0.5556], ["Si", "1a", 0, 0, 0.6668], ["Si", "1a", 0, 0, 0.7779], ["Si", "1b", "1/3", "2/3", 0.0556], ["Si", "1b", "1/3", "2/3", 0.2778], ["Si", "1b", "1/3", "2/3", 0.5001], ["Si", "1b", "1/3", "2/3", 0.7224], ["Si", "1b", "1/3", "2/3", 0.889], ["Si", "1c", "2/3", "1/3", 0.1667], ["Si", "1c", "2/3", "1/3", 0.389], ["Si", "1c", "2/3", "1/3", 0.6112], ["Si", "1c", "2/3", "1/3", 0.8334], ["Si", "1c", "2/3", "1/3", 0.9445], ["C", "1a", 0, 0, 0.0417], ["C", "1a", 0, 0, 0.1528], ["C", "1a", 0, 0, 0.2639], ["C", "1a", 0, 0, 0.375], ["C", "1a", 0, 0, 0.4862], ["C", "1a", 0, 0, 0.5973], ["C", "1a", 0, 0, 0.7084], ["C", "1a", 0, 0, 0.8196], ["C", "1b", "1/3", "2/3", 0.0974], ["C", "1b", "1/3", "2/3", 0.3196], ["C", "1b", "1/3", "2/3", 0.5419], ["C", "1b", "1/3", "2/3", 0.7641], ["C", "1b", "1/3", "2/3", 0.9308], ["C", "1c", "2/3", "1/3", 0.2085], ["C", "1c", "2/3", "1/3", 0.4308], ["C", "1c", "2/3", "1/3", 0.653], ["C", "1c", "2/3", "1/3", 0.8751], ["C", "1c", "2/3", "1/3", 0.9862]], "relaxed_in": "r²SCAN", "starting_structure": "a calculated one from the Materials Project"}, "values": {"band_gap_eV": 2.89, "gap_type": "indirect", "valence_top_at": "Γ", "conduction_bottom_at": "M", "least_direct_gap_eV": 4.12, "least_direct_gap_at": "M", "band_gap_with_spin_orbit_eV": 2.89}, "measured": ["Measured on SiC (α (wurtzite), P63mc): band gap 3.3 eV (indirect).", "Measured on SiC (3C): band gap 2.3 eV (indirect; same value listed for 0 K and room temperature).", "Measured on SiC (6H, P63mc): band gap 3.02 eV (low temperature).", "Measured on SiC (3C, F-43m): smallest direct gap 6.0 eV (298 K).", "Measured on SiC (cubic, F-43m): smallest direct gap 6.0 eV (300 K)."], "ground_state": {"method": "r²SCAN", "program": "our DFT code", "energy_above_hull_meV_per_atom": 0, "band_gap_eV": 2.36, "magnetic_order": "none"}, "notes_on_the_results": {"notes": ["Spin–orbit coupling doesn't change the gap in r²SCAN on this structure, and so is taken not to change HSE06's.", "The remaining notes are on the crystal's structure and ground state.", "Another structure of this formula is level with the crystal within the error of its estimate. The estimate rests on a stored DFT result in VASP's r²SCAN, shifted by a fit to the scale of our DFT code's r²SCAN. Only the shift depends on a structure that a learned potential relaxed."]}, "run_times": {"this_property": ["Our DFT code, HSE06 single point (36 atoms, 64 k-points): 38 s on 16 vCPUs (AMD EPYC).", "Our DFT code, r²SCAN+SOC single point with band energies (36 atoms, 64 k-points, with a search for the band edges over many further k-points): 55 s on 16 vCPUs (AMD EPYC).", "Together these used 25 vCPU-minutes.", "Of these, the runs added for a study of the band edges with spin–orbit coupling (methods run: r²SCAN+SOC) used 15 vCPU-minutes.", "A calculation may also rest on runs that weren't added for it."]}}